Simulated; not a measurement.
{"formula": "MgPt2In2", "space_group": "Pmmn", "property": "optical response and colour of a metal", "method": {"name": "r²SCAN", "program": "dft", "known_error": "In our tests on 21 metals, its reflectance near 633 nm missed the measured one by 4 percentage points in the median, but by 19 to 28 in copper, TiN and AuAl₂, and in an earlier test by 38 in VN."}, "notes": ["The spectrum is that of independent particles, without local fields or spin–orbit coupling. The free electrons' damping isn't calculated, but taken as 0.1 eV. The transitions between bands are smeared by 0.1 eV, and their lifetimes, which would smooth peaks and dips, are left out.", "A reflectance is a flat surface's at normal incidence, and the colour is that of its mirror reflection in daylight. They and ε are means over polarisations. The film is free-standing and has that mean ε, and the sunlight is AM1.5G. The sphere is far smaller than the wavelength, and a value for a range is a mean over photon energy. The dip is the lowest clear local minimum from 390 to 750 nm, and its place is only rough.", "The lowest plasmon is taken as the first energy at which ε₁ rises through zero with an ε₂ under 2, or under 5 if that zero is sharp. The strongest peak of energy loss can lie far higher. Over 8 eV ε₁ often grazes zero, so the plasmon can be many eV wide, and another zero could have counted. Its energy hasn't been tested against measurement."], "values": {"unscreened_plasma_energy_of_free_electrons_eV": 6.52, "least_unscreened_plasma_energy_over_polarisations_eV": 5.67, "polarisation_of_plasmon_and_onset": "along a", "lowest_plasmon_eV": 12.7, "interband_onset_eV": null, "reflectance_percent": {"450 nm": 42, "550 nm": 64, "633 nm": 71, "650 nm": 72}, "permittivity_at_633_nm": {"ε1": -11, "ε2": 9.2}, "dip_in_reflectance": {"wavelength_nm": 420, "reflectance_percent": 39}, "interband_ε2": {"0.5 eV": 71, "0.75 eV": 44, "1 eV": 25, "1.25 eV": 14, "1.5 eV": 11, "2 eV": 8.4, "3 eV": 7.6, "5 eV": 5.1}, "plasmonic_quality_−ε1/ε2_at_633_nm": 1.2, "colour_CIELAB": {"L*": 84, "a*": 0, "b*": 20, "C*": 20}, "sunlight_absorbed_by_an_opaque_piece_percent": 28, "daylight_through_a_10_nm_film_percent": 44, "width_of_hyperbolic_range_eV": 0.0, "absorption_of_a_small_sphere_in_water_um2_per_um3": {"400 to 700 nm": 30, "700 to 1350 nm": 3.4}, "mean_interband_ε2_from_800_to_2500_nm": 30}, "structure": {"origin_choice": 2, "cell": {"a": 4.474, "b": 4.478, "c": 9.728}, "sites": [["Mg", "2a", 0.25, 0.25, 0.1705], ["Pt", "2b", 0.25, 0.75, 0.001], ["Pt", "2b", 0.25, 0.75, 0.3343], ["In", "2a", 0.25, 0.25, 0.4971], ["In", "2a", 0.25, 0.25, 0.8279]], "relaxed_in": "r²SCAN", "starting_structure": "a calculated one from the Alexandria database"}, "ground_state": {"method": "r²SCAN", "program": "dft", "energy_above_hull_meV_per_atom": 47, "magnetic_order": "none"}, "notes_on_the_results": {"notes": ["The free electrons' plasma energy is 6.52 eV (7.3 along a, 6.5 along b and 5.7 along c). The plasmon is given for light polarised along a, where the crystal conducts best. With the transitions between bands, the lowest plasmon lies at 12.70 eV, where that polarisation's ε₁ rises through zero and ε₂, with the free electrons' part, is 1.3.", "Up to 8 eV, the mean ε₂ of the transitions between bands has a local peak of 9.0 at 3.6 eV. For light polarised along a, the ε₂ of the transitions between bands is already over 1 at 0.3 eV, the lowest energy that is looked at, so no onset is given. A clear window, in which it stays under 1 just above the plasmon, is looked for only where the plasmon lies under 5 eV.", "At 633 nm, by axis, ε is −13 + 7.3i along a, −9.3 + 12i along b and −9.9 + 7.9i along c. Depending on the polarisation, it reflects 78% along a, 65% along b and 71% along c, a contrast of 13 points.", "Between 0.5 and 5 eV, a small sphere of it in water absorbs with its most prominent peak at 2.60 eV, where its cross-section for each volume is 42 μm² per μm³ and ε is −3.9 + 5.7i for the polarisation that absorbs most. By 5 eV that cross-section has risen further, to 92. The sphere's plasmon needs ε₁ near −3.5 and a small ε₂.", "From 2.69 eV to 3.44 eV, ε₁ is negative for one polarisation and positive for another, and that is the widest of several such stretches. But to count as hyperbolic it has to be larger in size than ε₂ in both, and no such range is 0.05 eV wide. Within that stretch it comes nearest at 2.96 eV, where ε is −1.4 + 6.8i along a, −0.80 + 6.9i along b and 1.7 + 8.9i along c."]}, "run_times": {"this_property": ["r²SCAN single point with independent-particle optics (10 atoms, 294 k-points, 147-point k-mesh for the optics, 153 bands, k·p interpolation between the k-points): 1.9 min on 4 vCPUs (AMD EPYC)."]}}